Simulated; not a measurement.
{"formula": "Y6SbP2S3", "space_group": "C2/m", "property": "optical response and colour of a metal", "method": {"name": "r²SCAN", "program": "dft", "known_error": "In our tests on 21 metals, its reflectance near 633 nm missed the measured one by 4 percentage points in the median, but by 19 to 28 in copper, TiN and AuAl₂, and in an earlier test by 38 in VN."}, "notes": ["The spectrum is that of independent particles, without local fields or spin–orbit coupling. The free electrons' damping isn't calculated, but taken as 0.1 eV. The transitions between bands are smeared by 0.1 eV, and their lifetimes, which would smooth peaks and dips, are left out.", "A reflectance is a flat surface's at normal incidence, and the colour is that of its mirror reflection in daylight. They and ε are means over polarisations. The film is free-standing and has that mean ε, and the sunlight is AM1.5G. The sphere is far smaller than the wavelength, and a value for a range is a mean over photon energy. The dip is the lowest clear local minimum from 390 to 750 nm, and its place is only rough.", "The lowest plasmon is taken as the first energy at which ε₁ rises through zero with an ε₂ under 2, or under 5 if that zero is sharp. The strongest peak of energy loss can lie far higher."], "structure": {"cell": {"a": 17.557, "b": 4.028, "c": 8.089, "beta": 102.89}, "sites": [["Y", "4i", 0.1699, 0, 0.5784], ["Y", "4i", 0.1734, 0, 0.0986], ["Y", "4i", 0.4959, 0, 0.7306], ["Sb", "2a", 0, 0, 0], ["P", "4i", 0.3322, 0, 0.664], ["S", "2c", 0, 0, 0.5], ["S", "4i", 0.335, 0, 0.1667]], "relaxed_in": "r²SCAN", "starting_structure": "a calculated one from the Alexandria database"}, "values": {"unscreened_plasma_energy_of_free_electrons_eV": 3.88, "least_unscreened_plasma_energy_over_polarisations_eV": 3.16, "polarisation_of_plasmon_and_onset": "in the direction in which the crystal conducts best", "lowest_plasmon_eV": 1.68, "interband_onset_eV": null, "width_of_clear_window_above_plasmon_eV": 0.0, "reflectance_percent": {"450 nm": 27, "550 nm": 19, "633 nm": 14, "650 nm": 13}, "permittivity_at_633_nm": {"ε1": 3.0, "ε2": 2.5}, "dip_in_reflectance": {"wavelength_nm": 660, "reflectance_percent": 12}, "interband_ε2": {"0.5 eV": 46, "0.75 eV": 13, "1 eV": 4.9, "1.25 eV": 2.8, "1.5 eV": 2.0, "2 eV": 2.5, "3 eV": 6.2, "5 eV": 7.1}, "colour_CIELAB": {"L*": 51, "a*": -2, "b*": -13, "C*": 14}, "sunlight_absorbed_by_an_opaque_piece_percent": 54, "daylight_through_a_10_nm_film_percent": 69, "width_of_hyperbolic_range_eV": 0.0, "absorption_of_a_small_sphere_in_water_um2_per_um3": {"400 to 700 nm": 12, "700 to 1350 nm": 24}, "mean_interband_ε2_from_800_to_2500_nm": 10}, "ground_state": {"method": "r²SCAN", "program": "dft", "energy_above_hull_meV_per_atom": 46, "magnetic_order": "none"}, "notes_on_the_results": {"notes": ["The free electrons' plasma energy is 3.88 eV (4.4 along a, 4.0 along b and 3.2 perpendicular to the ab plane). The plasmon is given for light polarised in the direction in which the crystal conducts best. With the transitions between bands, the lowest plasmon lies at 1.68 eV, where that polarisation's ε₁ rises through zero and ε₂, with the free electrons' part, is 1.8.", "Up to 8 eV, the mean ε₂ of the transitions between bands has a local peak of 7.8 at 5.9 eV. For light polarised in the direction in which the crystal conducts best, the ε₂ of the transitions between bands is already over 1 at 0.3 eV, the lowest energy that is looked at, so no onset is given. It is over 1 at the plasmon, so no clear window, in which it would stay under 1, opens there.", "At 633 nm, depending on the polarisation, the reflectance runs from 11 to 17%, a contrast of 6 points.", "Between 0.5 and 5 eV, a small sphere of it in water absorbs with its most prominent peak at 1.48 eV, where its cross-section for each volume is 65 μm² per μm³ and ε is −3.2 + 1.9i for the polarisation that absorbs most. The sphere's plasmon needs ε₁ near −3.5 and a small ε₂.", "From 6.82 eV to 7.46 eV, ε₁ is negative for one polarisation and positive for another, and that is the widest of several such stretches. But to count as hyperbolic it has to be larger in size than ε₂ in both, and no such range is 0.05 eV wide. Within that stretch it comes nearest at 7.17 eV, where ε is −0.86 + 6.8i along b and 0.87 + 7.1i at 37° from a."]}, "run_times": {"this_property": ["r²SCAN single point with independent-particle optics (12 atoms, 240 k-points, 120-point k-mesh for the optics, 165 bands, k·p interpolation between the k-points): 58 s on 16 vCPUs (AMD EPYC)."]}}